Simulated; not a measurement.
{"formula": "La3CuSnS7", "space_group": "P6_3", "property": "vacancy", "of": {"defect": "La vacancy", "charge": 0}, "method": {"name": "r²SCAN supercell, relaxed in a fixed cell", "program": "dft", "known_error": "In 25 pure metals the vacancy's energy was 0.3 eV from the measured one on average and up to 1.1 eV off, and five vacancies other than O's in compounds with a gap were 0.2 to 1.1 eV too low; no alloy or metallic compound was checked, and of magnetic compounds only two oxides, whose O vacancies were 0.3 and 0.9 eV too high."}, "notes": ["It is in a supercell of 72 atoms that repeats every 10.3 Å.", "In the compound the chemical potential of La is at most its element's, and wherever it is lower, the vacancy costs less by as much.", "This functional tends to spread holes that may really be localised, with a distortion and a deep level, and no starting structure was made to localise a single one.", "Only the neutral defect was calculated, though in a crystal with a gap a charged one may cost less.", "The values leave out spin–orbit coupling.", "The remaining notes are on the crystal's structure and ground state.", "r²SCAN puts Cu's and Ag's filled d levels too high, so such a compound's gap is typically 0.6 to 1.1 eV too narrow, and can close."], "structure": {"cell": {"a": 10.334, "c": 6.137}, "sites": [["La", "6c", 0.1352, 0.3569, 0], ["Cu", "2a", 0, 0, 0.0492], ["Sn", "2b", "1/3", "2/3", 0.4246], ["S", "2b", "1/3", "2/3", 0.8091], ["S", "6c", 0.0917, 0.5743, 0.2602], ["S", "6c", 0.0962, 0.2489, 0.5345]], "relaxed_in": "r²SCAN", "starting_structure": "a calculated one from the Materials Project"}, "values": {"formation_energy_with_its_atom_put_in_its_element_eV": 9.28, "the_same_with_no_atom_moved_eV": 10.05, "element_as": "double hcp La (space group P6_3/mmc)", "change_of_net_moment_muB": null}, "ground_state": {"method": "r²SCAN", "program": "dft", "energy_above_hull_meV_per_atom": 0, "magnetic_order": "none"}, "notes_on_the_results": {"notes": ["Relaxing moves the nearest atoms: 8 S by between 0.03 Å inwards and 0.32 Å outwards; 1 Cu by 0.29 Å inwards.", "It has a net moment of 0.18 μB. This cell's electrons don't divide between the spins in whole numbers, as a lone defect's would, so its moment is unsure. Some of its spins oppose each other, with up to 0.3 μB on one atom. The crystal's gap in r²SCAN is 2.11 eV, and the vacancy leaves 3.0 holes in the valence band or near it. Electrons or holes crowd the band of so small a cell, and an estimate of that, 0.19 eV, has been taken off the energy. Even so, the vacancy's energy can lie 0.5 eV from a lone one's.", "A learned potential (PET-OMat) gave DFT its first guess. It also pushed the atoms around this vacancy to look for other minima, and the lowest that it reached in that way led DFT to a higher form. From the undistorted crystal, DFT reached the same energy. Eight further starting structures for DFT had a new bond between two of the vacancy's anions, or one anion moved into the empty site. Those gave no clearly lower form. Also relaxed: the same site from a pushed guess, 0.17 eV higher (its largest move is S's 1.20 Å and its shortest new contact is S–S at 2.13 Å); the same site from a starting structure with an anion in the empty site, 0.39 eV higher (its largest move is S's 1.57 Å and its shortest new contact is S–S at 2.11 Å); the same site from a starting structure with bonded anions, 0.43 eV higher (its largest move is S's 1.08 Å and its shortest new contact is S–S at 2.11 Å); the same site from a starting structure with bonded anions, 0.50 eV higher; the same site from a starting structure with bonded anions, 0.53 eV higher; the same site from a starting structure with bonded anions, 0.76 eV higher; the same site from a starting structure with an anion in the empty site, 0.88 eV higher; the same site from a starting structure with an anion in the empty site, 0.97 eV higher. A hybrid might put the form with bonded anions lowest, since a functional without exact exchange favours holes that are spread out. HSE with 34.5% exact exchange and spin–orbit coupling puts the Te–Te pair of CdTe's Cd vacancy 0.52 eV under the tetrahedral form (Kavanagh et al., arXiv:2103.00984)."]}, "run_times": {"this_property": ["The learned potential PET-OMat, relaxations of a supercell with a vacancy (71 atoms, 1 defect position): 55 s on 16 vCPUs (Intel Xeon).", "r²SCAN relaxation in a fixed cell, 19 runs (4 k-points): from 30 s (71 atoms, 5 steps) to 2.8 min (71 atoms, spin-polarised, 14 steps) on 16 vCPUs (AMD EPYC), summing to 23 min.", "r²SCAN single point, 25 runs (71 atoms): from 28 s (4 k-points, spin-polarised) to 3.8 min (18 k-points, spin-polarised) on 16 vCPUs (AMD EPYC), summing to 23 min.", "r²SCAN single point, 2 runs (24 atoms): 13 s (12 k-points) and 29 s (54 k-points) on 4 vCPUs (AMD EPYC).", "Together these used 13 vCPU-hours.", "Its runs, timed or not, include those on the perfect crystal, but not any shared ones behind its element's energy."]}}